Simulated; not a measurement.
{"stack_from_the_bottom_up": "Ru(0001) | about 10 Å of melt-quenched Ta2ON | Ru(0001)", "subject": "The electrical resistance and the adhesion of a thin melt-quenched film between two conductors, as at the floor of a via in a chip's wiring.", "series": ["Conductors on both sides of about 10 Å of melt-quenched Ta2ON (what changes is the conductor)", "Liners between two crystals of Ru(0001) (what changes is the liner, which is one sheet, a film of about 1 nm, or a few such films)"], "method": {"structure": "Plane-wave PAW r²SCAN in our DFT code, at 0 K, with a smooth cutoff centred on 540 eV and no spin–orbit coupling. The slab has 180 atoms and 76 Å², with vacuum beyond it and a dipole correction. Its crystals share one plane lattice, at which each bulk was relaxed along the normal. Each lead's outer planes keep that bulk's spacing, and the upper ones move as one block. The rest was relaxed with 12 k-points in the plane and 0.2 eV of Gaussian smearing, without spin.", "search": "The film's atoms were placed at random and heated to 4750 K between frozen leads, at a chosen density, on the learned potential PET-MAD-XS. It was cooled at once or within up to 7 ps (with every mass set to 40 u), and then briefly warmed to 700 K with the leads and its thickness free. Of 45 such quenches, PET-MAD picked the lowest that kept both leads whole and were nowhere much ordered, or else the least ordered. r²SCAN relaxed 3, which can order one further, and its lowest is given. So they're small samples of a very fast quench, chosen against order, and neither the film's lowest form nor a deposited film.", "resistance": "Landauer transmission at zero bias between two semi-infinite perfect crystals, from plane-wave PAW DFT in our DFT code, in r²SCAN, PBEsol and LAK (the meta-GGA of Lebeda, Aschebrock and Kümmel), all on one structure. The junction's potential comes from a slab of 312 atoms, with about 15 Å or more of each crystal, k-points that span 38 Å or more, a Gaussian smearing of 0.1 eV and no search for lower electronic states. Each crystal's potential comes from a bulk run of its own. The plane waves fade out smoothly around 540 eV in r²SCAN, 510 eV in PBEsol and 570 eV in LAK. The conductance per area, G, is averaged over the electrons' energies at 300 K, with the atoms at rest, and is summed over 74 inequivalent k-points in r²SCAN, on a fixed mesh of 12×12. With G₁ and G₂ the perfect crystals' ballistic conductances, the specific resistance is 1/G − (1/G₁ + 1/G₂)/2, a formula that takes the arriving electrons' directions to be randomised. 1 fΩ m² is 10⁻¹⁵ Ω m².", "adhesion": "The stack is parted at the weakest rigid cut that was found, which may run through the film, along one of its faces or just inside a lead. The rigid work of separation leaves each half's atoms as they were. The potentials ranked 67 partings, and r²SCAN their best. The relaxed work is the same cut's, and is lowered by any energy that the quenched film frees by rearranging, so that cut or another may relax to much less. The whole film is also parted rigidly from each lead, which strips off any of its light atoms that have bonded to that lead, and can leave one with no neighbour. Each half keeps the stack's plane lattice, and for the relaxed work was shaken and relaxed by r²SCAN, with no search for reconstructions. The energies are single points with 24 k-points and 0.15 eV of smearing, extrapolated to none, each with a search for lower electronic states, which tries other magnetic orders in r²SCAN only. PBEsol and RPBE use r²SCAN's structures, scaled evenly to their own mean volume of the two leads."}, "checks_and_errors": {"resistance": "This method missed its lab check. On sharp joins of 27 pairs of elemental metals, the main method differed from the resistances measured in cold, mostly sputtered multilayers by a factor of 1.8 on average, with 16 too high, and several off by over threefold. A magnet counted by a quarter of the sum of its two spins' resistances. Without the 4 pairs that mix most in those samples the mean factor was 1.6. Where two pairs' measurements differ by over 75%, it ordered them rightly 83% of the time. Through a layer of h-BN it was many orders of magnitude under the one measurement, whose transferred sheet may not have been in clean contact. We found no usable measurement for a conducting liner, a residue or a compound's join. As a second code, SIESTA with TBtrans repeated 88 of our smaller junctions in PBEsol, on the same structures and by the same formula. Of those, 53 had a liner or residue, and 81 were drawn at random. It gave no result on 2 more. It hadn't finished 2 more. Our DFT code's whole resistance differed from SIESTA's by a median 1.9%, and by at most 17%.", "adhesion": "Works of adhesion missed our lab check, on 12 similar pairs, nearly all with Cu. Clean cells at 0 K differed from the measurements, most of which were made hot, by 99% of their size on average (10 too high).", "our_tests_of_these_stacks": "In 12 stacks without a quenched film, longer leads with refined k-points moved the resistance by under 4%, but by 9% through graphene, and in eight denser k-points moved the work by under 1%. The other samples show how much the arrangement matters. No wider repeat or slower quench was tried.", "limits": "Each sample is one small periodic patch, whose atoms are at rest. Semilocal functionals can make an oxide or a nitride conduct too well."}, "layers_in_r²SCAN": {"lower Ru": {"crystal": "hcp", "surface_cells": 12, "principal_strains_in_the_plane_percent": [0.0, 0.0], "strain_along_the_normal_percent": 0.0}, "Ta2ON": {"atoms": {"Ta": 30, "O": 15, "N": 15}, "atoms_per_nm2": 78.9, "range_of_their_heights_A": 8.14}, "upper Ru": {"crystal": "hcp", "surface_cells": 12, "principal_strains_in_the_plane_percent": [0.0, 0.0], "strain_along_the_normal_percent": 0.0, "least_angle_between_its_closest_rows_and_those_of_the_crystal_below_deg": 0}}, "resistance": {"by_method": {"r²SCAN": {"specific_resistance_fOhm_m2": 6.13, "conductance_per_fOhm_m2": 0.1488, "perfect_crystal's_ballistic_conductance_per_fOhm_m2": 1.69, "percent_of_channels_reflected": 91.2, "change_in_the_resistance_on_every_other_k_point_percent": 0.6}, "PBEsol": {"specific_resistance_fOhm_m2": 5.26, "conductance_per_fOhm_m2": 0.1707, "perfect_crystal's_ballistic_conductance_per_fOhm_m2": 1.68, "percent_of_channels_reflected": 89.8, "change_in_the_resistance_on_every_other_k_point_percent": 0.7}, "LAK": {"specific_resistance_fOhm_m2": 6.76, "conductance_per_fOhm_m2": 0.1361, "perfect_crystal's_ballistic_conductance_per_fOhm_m2": 1.7, "percent_of_channels_reflected": 92.0, "change_in_the_resistance_on_every_other_k_point_percent": 1.2}}, "range_across_methods_as_percent_of_their_mean": 24.7, "what_it_adds_to_a_via_of_10_by_10_nm_in_r²SCAN_ohm": 61.3}, "adhesion": {"the weakest cut": {"rigid_work_of_separation_J_m2": {"r²SCAN": 3.5, "PBEsol": 3.52, "RPBE": 2.61}, "relaxed_work_of_separation_J_m2": {"r²SCAN": 2.22, "PBEsol": 2.32, "RPBE": 1.38}, "where": "The cut leaves 8 Ta + 4 O + 2 N of the film below it and 22 Ta + 13 N + 11 O above.", "work_functions_of_the_relaxed_faces_in_r²SCAN_eV": {"lower half": 4.27, "upper half": 3.88}}, "lower Ru | Ta2ON": {"rigid_work_of_parting_the_whole_film_from_that_lead_J_m2": {"r²SCAN": 6.3, "PBEsol": 6.46, "RPBE": 5.51}}, "Ta2ON | upper Ru": {"rigid_work_of_parting_the_whole_film_from_that_lead_J_m2": {"r²SCAN": 5.79, "PBEsol": 5.95, "RPBE": 5.02}}}, "other_samples": [{"r²SCAN_energy_over_the_given_form_J_m2": 0.394, "r²SCAN_specific_resistance_fOhm_m2": 6.57, "r²SCAN_rigid_work_of_separation_J_m2": 3.61, "r²SCAN_relaxed_work_of_separation_J_m2": 1.97, "notes": ["The film is disordered, apart from any layering.", "The cut leaves 22 Ta + 11 O + 10 N of the film below it and 8 Ta + 5 N + 4 O above.", "As the halves relaxed, 11 of the film's 60 atoms moved by over 0.5 Å, and the furthest went 1.6 Å."]}, {"r²SCAN_energy_over_the_given_form_J_m2": 0.677, "r²SCAN_specific_resistance_fOhm_m2": 8.88, "r²SCAN_rigid_work_of_separation_J_m2": 4.31, "r²SCAN_relaxed_work_of_separation_J_m2": 2.63, "notes": ["The film is disordered, apart from any layering.", "The cut leaves 8 Ta + 4 O + 3 N of the film below it and 22 Ta + 12 N + 11 O above.", "As the halves relaxed, 6 of the film's 60 atoms moved by over 0.5 Å, and the furthest went 1.7 Å."]}], "with_copper_for_comparison": {"Cu(111) | about 10 Å of melt-quenched Ta2ON | Cu(111)": {"specific_resistance_fOhm_m2": {"r²SCAN": 4.7, "PBEsol": 4.37, "LAK": 4.93}, "rigid_work_of_separation_J_m2": {"r²SCAN": 2.91, "PBEsol": 3.04, "RPBE": 2.06}, "notes": ["The cut leaves the film whole, and tears 14 Cu from the upper lead (whose planes have 14)."]}}, "bonds_and_charges_in_r²SCAN": {"Ta2ON": {"its_atoms": {"O": {"atoms": 15, "mean_bader_charge_e": -1.3}, "Ta": {"atoms": 30, "mean_bader_charge_e": 1.74}, "N": {"atoms": 15, "mean_bader_charge_e": -1.67}}, "their_neighbours": {"N-N": {"shortest_A": 2.45}, "N-O": {"shortest_A": 2.41}, "N-Ru": {"shortest_A": 2.9}, "N-Ta": {"shortest_A": 1.96, "within_2.59_A": {"for_each_atom": 4.7, "mean_A": 2.16}}, "O-N": {"shortest_A": 2.41}, "O-O": {"shortest_A": 2.46}, "O-Ru": {"shortest_A": 3.03}, "O-Ta": {"shortest_A": 1.88, "within_2.53_A": {"for_each_atom": 3.3, "mean_A": 2.12}}, "Ta-N": {"shortest_A": 1.96, "within_2.59_A": {"for_each_atom": 2.3, "mean_A": 2.16}}, "Ta-O": {"shortest_A": 1.88, "within_2.53_A": {"for_each_atom": 1.7, "mean_A": 2.12}}, "Ta-Ru": {"shortest_A": 2.44, "within_3.48_A": {"for_each_atom": 1.7, "mean_A": 2.8}}, "Ta-Ta": {"shortest_A": 2.72, "within_3.48_A": {"for_each_atom": 6.5, "mean_A": 3.12}}}, "the_leads'_atoms_that_it_touches_beyond_that_range": {"Ru": {"atoms": 24, "mean_bader_charge_e": -0.33}}}, "the leads' deeper relaxed planes": {"lower Ru": {"Ru": {"atoms": 24, "mean_bader_charge_e": 0.01}}, "upper Ru": {"Ru": {"atoms": 24, "mean_bader_charge_e": 0.01}}}, "net_bader_charge_e_per_nm2": {"lower Ru": -5.4, "Ta2ON": 10.2, "upper Ru": -4.9}}, "notes": ["The film is disordered, apart from any layering: in its most ordered slice of 16 heavy atoms, the strongest Bragg peak off the normal has 0.82 of a lattice's amplitude, against 0.70 for random places.", "Of its 15 O atoms, the lower lead bonds to none and the upper to none.", "Of its 15 N atoms, the lower lead bonds to none and the upper to none.", "As the halves relaxed, 6 of the film's 60 atoms moved by over 0.5 Å, and the furthest went 1.0 Å.", "r²SCAN found moments of up to 0.4 μB in the lower half, 0.5 μB in the rigid lower half and 0.4 μB in the rigid upper half, counting the slab's far faces.", "RPBE found moments of up to 0.3 μB in the rigid lower half, counting the slab's far faces."], "structure": {"about": "The relaxed slab. Its first 24 atoms and its next 24 are perfect crystal, which the lower and the upper lead continue.", "cell_A": [[9.3682, 0.0, 0.0], [-4.6841, 8.1131, 0.0], [0.0, 0.0, 43.0]], "atoms_A": [["Ru", 0.0, 0.0, 8.631], ["Ru", 0.0, 2.704, 8.631], ["Ru", 0.0, 5.409, 8.631], ["Ru", 4.684, 0.0, 8.631], ["Ru", 4.684, 2.704, 8.631], ["Ru", 4.684, 5.409, 8.631], ["Ru", -2.342, 6.761, 8.631], ["Ru", 2.342, 1.352, 8.631], ["Ru", 2.342, 4.057, 8.631], ["Ru", 2.342, 6.761, 8.631], ["Ru", 7.026, 1.352, 8.631], ["Ru", -2.342, 4.057, 8.631], ["Ru", -3.903, 6.761, 6.5], ["Ru", 0.781, 1.352, 6.5], ["Ru", 0.781, 4.057, 6.5], ["Ru", 0.781, 6.761, 6.5], ["Ru", 5.465, 1.352, 6.5], ["Ru", 5.465, 4.057, 6.5], ["Ru", -1.561, 5.409, 6.5], ["Ru", 3.123, 0.0, 6.5], ["Ru", 3.123, 2.704, 6.5], ["Ru", 3.123, 5.409, 6.5], ["Ru", 7.807, 0.0, 6.5], ["Ru", -1.561, 2.704, 6.5], ["Ru", -2.775, 6.57, 33.832], ["Ru", 1.909, 1.161, 33.832], ["Ru", 1.909, 3.866, 33.832], ["Ru", 1.909, 6.57, 33.832], ["Ru", 6.593, 1.161, 33.832], ["Ru", 6.593, 3.866, 33.832], ["Ru", -0.433, 5.218, 33.832], ["Ru", -0.433, 7.922, 33.832], ["Ru", 4.251, 2.514, 33.832], ["Ru", 4.251, 5.218, 33.832], ["Ru", 4.251, 7.922, 33.832], ["Ru", -0.433, 2.514, 33.832], ["Ru", -3.556, 7.922, 35.963], ["Ru", 1.128, 2.514, 35.963], ["Ru", 1.128, 5.218, 35.963], ["Ru", 1.128, 7.922, 35.963], ["Ru", 5.812, 2.514, 35.963], ["Ru", 5.812, 5.218, 35.963], ["Ru", -1.214, 6.57, 35.963], ["Ru", 3.47, 1.161, 35.963], ["Ru", 3.47, 3.866, 35.963], ["Ru", 3.47, 6.57, 35.963], ["Ru", 8.154, 1.161, 35.963], ["Ru", -1.214, 3.866, 35.963], ["Ru", -3.883, 6.794, 14.97], ["Ru", 0.787, 1.275, 14.963], ["Ru", 0.798, 4.004, 15.139], ["Ru", 0.797, 6.782, 15.173], ["Ru", 5.469, 1.413, 14.919], ["Ru", 5.441, 4.023, 14.976], ["Ru", -1.669, 5.376, 15.161], ["Ru", 3.083, 0.028, 15.119], ["Ru", 3.131, 2.682, 14.969], ["Ru", 3.124, 5.405, 15.062], ["Ru", 7.839, 0.025, 14.952], ["Ru", 7.767, 2.679, 14.997], ["Ru", -0.005, 0.002, 12.834], ["Ru", 0.001, 2.723, 12.878], ["Ru", -0.021, 5.404, 12.942], ["Ru", 0.003, 8.086, 12.888], ["Ru", 4.671, 2.704, 12.836], ["Ru", 4.656, 5.413, 12.87], ["Ru", -2.318, 6.755, 12.901], ["Ru", 2.356, 1.347, 12.865], ["Ru", 2.328, 4.062, 12.917], ["Ru", 2.321, 6.741, 12.906], ["Ru", 7.03, 1.35, 12.842], ["Ru", -2.337, 4.086, 12.878], ["Ru", -3.896, 6.757, 10.766], ["Ru", 0.781, 1.363, 10.76], ["Ru", 0.778, 4.066, 10.769], ["Ru", 0.775, 6.749, 10.772], ["Ru", 5.46, 1.339, 10.753], ["Ru", 5.464, 4.064, 10.764], ["Ru", -1.556, 5.411, 10.763], ["Ru", -1.558, 8.103, 10.764], ["Ru", 3.112, 2.709, 10.754], ["Ru", 3.107, 5.405, 10.759], ["Ru", 3.115, 8.098, 10.752], ["Ru", -1.561, 2.716, 10.761], ["Ru", -3.524, 7.955, 27.486], ["Ru", 1.111, 2.475, 27.424], ["Ru", 1.146, 5.225, 27.41], ["Ru", 1.099, 7.857, 27.422], ["Ru", 5.833, 2.513, 27.368], ["Ru", 5.763, 5.148, 27.306], ["Ru", -1.203, 6.609, 27.456], ["Ru", 3.477, 1.171, 27.462], ["Ru", 3.457, 3.869, 27.437], ["Ru", 3.424, 6.641, 27.568], ["Ru", 8.244, 1.139, 27.526], ["Ru", -1.183, 3.921, 27.401], ["Ru", -2.781, 6.541, 29.584], ["Ru", 1.929, 1.167, 29.59], ["Ru", 1.916, 3.863, 29.575], ["Ru", 1.906, 6.573, 29.602], ["Ru", 6.6, 1.164, 29.579], ["Ru", 6.599, 3.854, 29.533], ["Ru", -0.438, 5.235, 29.569], ["Ru", -0.433, 7.934, 29.591], ["Ru", 4.267, 2.509, 29.547], ["Ru", 4.264, 5.21, 29.589], ["Ru", 4.276, 7.937, 29.624], ["Ru", -0.43, 2.554, 29.578], ["Ru", -3.54, 7.917, 31.702], ["Ru", 1.136, 2.516, 31.693], ["Ru", 1.125, 5.213, 31.694], ["Ru", 1.129, 7.926, 31.698], ["Ru", 5.815, 2.519, 31.693], ["Ru", 5.813, 5.206, 31.694], ["Ru", -1.213, 6.569, 31.694], ["Ru", 3.48, 1.166, 31.703], ["Ru", 3.474, 3.859, 31.695], ["Ru", 3.474, 6.567, 31.711], ["Ru", 8.159, 1.175, 31.701], ["Ru", -1.219, 3.873, 31.702], ["O", 0.053, 6.227, 21.822], ["Ta", -0.546, 2.438, 22.524], ["Ta", 7.097, 0.383, 25.275], ["Ta", 2.511, 7.144, 17.245], ["Ta", -3.092, 8.085, 17.322], ["Ta", -0.525, 6.893, 20.134], ["Ta", 5.98, 2.35, 22.526], ["O", 2.874, 7.505, 19.608], ["Ta", 3.906, 7.389, 22.833], ["Ta", -0.744, 1.648, 17.138], ["Ta", 0.838, 0.978, 25.068], ["Ta", -0.161, 5.194, 17.194], ["N", 4.088, 2.712, 22.109], ["Ta", 6.168, 2.94, 17.307], ["Ta", 0.085, 6.416, 25.181], ["N", 2.61, 3.83, 24.08], ["Ta", 1.292, 5.106, 22.881], ["O", 2.536, 3.547, 19.521], ["N", 3.297, 5.322, 17.956], ["O", 2.753, 1.158, 24.33], ["O", 4.927, 4.265, 20.355], ["N", 1.034, 3.513, 21.597], ["O", -0.222, 1.591, 20.369], ["N", 4.322, 7.378, 24.808], ["Ta", 6.874, 3.409, 25.043], ["N", 5.616, 6.175, 22.408], ["O", 1.159, 1.938, 18.107], ["N", 5.711, 1.617, 24.388], ["O", 2.602, 1.109, 20.893], ["N", -1.99, 3.432, 21.284], ["Ta", -1.958, 5.158, 22.672], ["O", 3.069, 5.715, 21.748], ["Ta", 4.508, 4.601, 23.011], ["Ta", 2.209, 2.117, 22.628], ["N", 6.665, 0.981, 17.828], ["O", 4.215, 2.303, 18.0], ["O", 5.159, 0.58, 20.156], ["Ta", -3.191, 7.449, 20.872], ["O", -1.535, 8.006, 18.552], ["N", -3.698, 6.487, 19.115], ["N", -0.914, 2.092, 24.598], ["Ta", -3.154, 6.353, 25.229], ["Ta", 2.383, 3.573, 17.296], ["O", -1.515, 6.649, 24.042], ["Ta", 5.179, 5.555, 17.204], ["N", -1.436, 3.01, 18.557], ["Ta", 4.223, 2.356, 20.087], ["N", 1.889, 6.843, 24.087], ["Ta", -2.514, 4.54, 19.568], ["O", 0.615, 6.852, 18.199], ["Ta", 3.784, 5.879, 19.824], ["Ta", 0.563, 3.681, 25.079], ["Ta", 4.622, 0.41, 17.228], ["N", -0.445, 5.07, 19.429], ["Ta", 3.292, 5.578, 25.265], ["Ta", 7.115, 1.464, 19.932], ["Ta", 0.541, 3.279, 19.621], ["N", 0.697, 0.692, 22.696], ["Ta", 3.989, 2.518, 25.172], ["O", 7.369, 0.84, 22.041]]}, "run_times": ["r²SCAN relaxation of a bulk crystal, in our DFT code (2 atoms): 13 s on 8 vCPUs (AMD EPYC).", "r²SCAN relaxation of the bulk crystals on their common plane lattice, in our DFT code (2 atoms): 13 s on 16 vCPUs (AMD EPYC).", "melting and quenching of the film with the learned potentials PET-MAD-XS and PET-MAD (180 atoms): 1,054 s on 16 vCPUs (Intel Xeon).", "r²SCAN relaxation of the stack, in our DFT code, 3 runs (180 atoms): 106 to 167 s each on one H200.", "r²SCAN single point, in our DFT code, 3 runs (180 atoms): 194 to 201 s each on one H200.", "search for the weakest rigid cut with the learned potentials PET-MAD-XS and PET-MAD, 3 runs (180 atoms): 105 to 150 s each on 16 vCPUs (Intel Xeon).", "r²SCAN single point, in our DFT code, in which at least one calculation stopped for want of memory, 16 runs: 460 to 1,438 s each on 16 vCPUs (AMD EPYC, Intel Xeon, Intel Xeon 6975P-C).", "r²SCAN single point, in our DFT code, 11 runs (60 to 106 atoms): 1,018 to 6,432 s each on 32 vCPUs (AMD EPYC, AMD EPYC 9755, Intel Xeon).", "r²SCAN relaxation of one of the parted halves, in our DFT code, 6 runs (74 to 106 atoms): 381 to 1,879 s each on 16 vCPUs (AMD EPYC, Intel Xeon, Intel Xeon 6975P-C, Intel Xeon Platinum 8488C).", "PBEsol relaxation of a bulk crystal, in our DFT code (2 atoms): 8 s on 16 vCPUs (AMD EPYC).", "PBEsol single point, in our DFT code, in which at least one calculation stopped for want of memory, 3 runs: 304 to 1,114 s each on 16 vCPUs (AMD EPYC, Intel Xeon).", "PBEsol single point, in our DFT code, 5 runs (74 to 180 atoms): 32 to 104 s each on one H100.", "RPBE relaxation of a bulk crystal, in our DFT code (2 atoms): 6 s on 16 vCPUs (AMD EPYC).", "RPBE single point, in our DFT code, in which at least one calculation stopped for want of memory, 5 runs: 292 to 764 s each on 16 vCPUs (AMD EPYC, AMD EPYC 9755, Intel Xeon, Intel Xeon Platinum 8488C).", "RPBE single point, in our DFT code, 7 runs (60 to 180 atoms): 25 to 99 s each on one H100.", "r²SCAN single point, in our DFT code, 7 runs (75 to 120 atoms): 71 to 453 s each on one H100.", "PBEsol single point, in our DFT code, 2 runs (74 to 120 atoms): 1,655 to 1,969 s each on 32 vCPUs (AMD EPYC 9755, Intel Xeon).", "RPBE single point, in our DFT code, 2 runs (74 to 120 atoms): 2,389 to 2,438 s each on 32 vCPUs (AMD EPYC 9755, Intel Xeon).", "PBEsol single point, in our DFT code, in which at least one calculation stopped for want of memory, 2 runs: 501 to 2,117 s each on 32 vCPUs (AMD EPYC, Intel Xeon).", "RPBE single point, in our DFT code, in which at least one calculation stopped for want of memory, 2 runs: 440 to 897 s each on 32 vCPUs (AMD EPYC, Intel Xeon).", "r²SCAN single point, in our DFT code, in which at least one calculation stopped for want of memory, 2 runs: 675 to 805 s each on 32 vCPUs (Intel Xeon).", "PBEsol single point, in our DFT code, 2 runs (60 atoms): 805 to 1,020 s each on 16 vCPUs (AMD EPYC, Intel Xeon 6975P-C).", "r²SCAN transmission in our DFT code, 3 runs (312 atoms): 261 to 270 s each on one H100.", "PBEsol transmission in our DFT code (312 atoms): 225 s on one H100.", "LAK transmission in our DFT code (312 atoms): 271 s on one H100."]}